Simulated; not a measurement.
{"formula": "Sr5Ti2N6", "space_group": "C2/c", "property": "point defect", "of": {"defect": "Li on Sr's site", "site": ["Sr", "8f", 0.0402, 0.2371, 0.0012]}, "method": {"name": "HSE06 supercell at one k-point, with the atoms held where r²SCAN left them after a search in PBEsol, and corrected for its size", "program": "VASP 6.6.1, with our DFT code for the band gap and the permittivities, and pydefect 0.10.1 for the correction", "known_error": "Only two deep acceptors' levels were checked, which were 0.06 and 0.13 eV deeper than measured; it binds localised holes less deeply than our study in r²SCAN, by up to 2 eV in the widest gaps."}, "notes": ["Only the nearest neighbours are listed, so longer bonds may be left out.", "The remaining notes are on the crystal's structure and ground state.", "The gap in r²SCAN is typically 20 to 30% too narrow, by our tests."], "caution": "Some of these results are doubtful; see the notes after them.", "values": {"host_band_gap_eV": 2.59, "stable_charges": [0, -1], "further_charges_may_be_stable": true, "transition_levels": [{"charges": "0/-1", "above_valence_band_eV": null, "below_conduction_band_eV": null}]}, "structure": {"cell": {"a": 10.581, "b": 6.826, "c": 13.593, "beta": 101.83}, "sites": [["Sr", "4e", 0, 0.1426, 0.25], ["Sr", "8f", 0.0402, 0.2371, 0.0012], ["Sr", "8f", 0.1559, 0.3812, 0.7213], ["Ti", "8f", 0.224, 0.3905, 0.4285], ["N", "8f", 0.0555, 0.4847, 0.3761], ["N", "8f", 0.1479, 0.0261, 0.6444], ["N", "8f", 0.2121, 0.1044, 0.4266]], "relaxed_in": "r²SCAN", "starting_structure": "a calculated one from the Materials Project"}, "ground_state": {"method": "r²SCAN", "program": "our DFT code", "energy_above_hull_meV_per_atom": 35, "magnetic_order": "none"}, "notes_on_the_results": {"notes": ["Charges from +1 to −1 were calculated, in a supercell of 78 atoms whose images lie 10.6 Å apart. There, at one mean-value k-point, away from Γ, VASP relaxed eleven defect structures with PBEsol, and then, with r²SCAN, the best at each charge that the defect held. A relaxation stops, often at its first step in the second functional, once it is predicted to gain under 4 meV more in the first or 8 meV in the second, and that gain is counted. One that runs out of steps may have up to 50 meV left. The size correction (after Kumagai and Oba) uses a static permittivity of 15.0 to 19.2 by axis. Of three sites it is on the one that is lowest at a charge of −1, by 0.07 and 0.30 eV in PBEsol. Its other charges were started only there, and on another site its levels may differ.", "VASP then ran HSE06 on two of the defect's structures and on the perfect cell, with the atoms held. Those are the states that were stable in r²SCAN or might become so, and the hybrid hasn't tested any other charge. The valence-band top is the perfect cell's highest level, moved by r²SCAN's step from its k-point to the true top, and the gap of 2.6 eV is HSE06's by our DFT code.", "A carrier is widely spread in the hybrid. In so small a cell its exchange with itself and the size correction then make its level too deep, so that isn't settled. In our tests such acceptors came out 0.15 to 0.35 eV deeper than measured.", "As the Fermi level rises through the gap, the defect's charge goes from 0 to −1. (0/−1) isn't settled, and came out 0.32 eV above the valence-band top and 2.27 eV below the conduction-band bottom. No positive state was found to be stable in the gap (but no starting structure put a second hole into the first one's distortion).", "Counting from the valence-band top, the study from r²SCAN's energies, in the same gap, has (0/−1) at 0.45 eV. That study's energy at a charge of 0 isn't plain r²SCAN's, whose self-interaction tends to spread a carrier. The trapped hole's energy is taken from its orbital, as calculated in the same structure without that carrier.", "At a charge of −1, it has 2 N at 2.05 to 2.14 Å, where Sr had 4 N at 2.58 to 2.89 Å (of which 2 N are now 3.37 to 3.49 Å away), and lies 0.8 Å off the site. At a charge of 0, with one unpaired electron and 41% of the atoms' spin on two N, it has 2 N at 2.05 to 2.14 Å, where Sr had 4 N at 2.58 to 2.89 Å (of which 2 N are now 3.38 to 3.48 Å away), and lies 0.8 Å off the site.", "At a charge of 0 a carrier has a wide orbital, which in so small a cell gains up to 0.09 eV too much by exchange with itself, so it may be bound that much less. With self-interaction taken out, the study in r²SCAN traps a hole 0.45 eV from the valence-band top, at a charge of 0. Methods can differ by half an eV or more on such a carrier, even on one structure.", "HSE06 often makes so wide a gap too narrow, by a few tenths of an eV or, in the widest, by over 2 eV, so levels may lie further from one edge or both than is given, and one just inside the true gap may be missed.", "The remaining notes are on the crystal's structure and ground state.", "The crystal lies 35 meV per atom above another structure of this formula, one built by analogy with a form of Ba₅Ti₂N₆, in space group P-1."]}, "run_times": {"this_property": ["Our DFT code, r²SCAN single point (26 atoms, 24 k-points): 22 s on 4 vCPUs (Intel Xeon).", "Our DFT code, HSE06 single point with band energies (26 atoms, 30 k-points, bands at 1 k-point): 3.3 min on 32 vCPUs (Intel Xeon).", "Our DFT code, r²SCAN single point with band energies (26 atoms, 42 k-points, bands at 4 k-points): 16 s on 16 vCPUs (Intel Xeon).", "Our DFT code, r²SCAN DFPT Γ-point phonons, permittivity and Born charges with their ground state (26 atoms, 32 k-points, further k-points of its own for the field's response): 3.8 min on 16 vCPUs (Intel Xeon).", "pydefect, finite-size charge corrections, 22 runs: 1 to 6 s each on 4 vCPUs, summing to 60 s.", "Its runs, timed or not, include those on the perfect crystal, and the semilocal search for the defect's structures."]}}